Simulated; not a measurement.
{"formula": "LaMnRuC2", "space_group": "I-4m2", "property": "magnetic moments under pressure", "method": {"name": "r²SCAN, from cells of slightly less and more volume with the shape and atoms relaxed, at 0 K", "program": "dft", "known_error": "In our tests of r²SCAN on three strongly magnetic metals, the net moment's fall with pressure was within 12% of the measured one in two of them, but three times too small in YFe₂, and in 29 crystals whose d ln m/d ln V was 1 or more, another meta-GGA found no magnetic order in half, and typically differed by a factor of two in the rest."}, "notes": ["The remaining notes are on the crystal's structure and ground state.", "r²SCAN can give a metal moments that are too large, or that the real one lacks, and can choose the wrong order."], "values": {"log_moment_slope_with_log_volume": 0.75, "hydrostatic_bulk_modulus_GPa": 147}, "structure": {"cell": {"a": 3.57, "c": 10.946}, "sites": [["La", "2a", 0, 0, 0], ["Mn", "2c", 0, 0.5, 0.25], ["Ru", "2d", 0, 0.5, 0.75], ["C", "4e", 0, 0, 0.3455]], "relaxed_in": "r²SCAN", "starting_structure": "a guess, made by putting other elements into a known structure and scaling its cell"}, "ground_state": {"method": "r²SCAN", "program": "dft", "energy_above_hull_meV_per_atom": 150, "magnetic_order": "ferromagnetic"}, "notes_on_the_results": {"notes": ["With 2% less and more volume (steps of 0.02 in ln V), and the shape and atoms relaxed, in the same magnetic order, the pressure changes by +3.07 and −2.79 GPa, which is a bulk modulus of 147 GPa. Each 1% of volume changes a by 0.29% and c by 0.41%.", "The integral of the spin density's size, which is 0.70 μB per atom, changes by −1.58% when squeezed and by +1.43% when stretched, so d ln m/d ln V is 0.75. The net moment changes by −0.031 and +0.022 μB per formula unit."]}, "run_times": {"this_property": ["r²SCAN relaxation in a fixed cell, 7 runs (5 atoms, 1,200 k-points, spin-polarised): from 9 s to 26 s (both of those: 3 steps) on 16 vCPUs, summing to 1.9 min."]}}